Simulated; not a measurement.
{"formula": "RbMgF3", "space_group": "P6_3/mmc", "property": "point defect", "of": {"defect": "Ho on Mg's site", "site": ["Mg", "2a", 0, 0, 0]}, "method": {"name": "DD-RSH-CAM supercell at one k-point, with the atoms held where r²SCAN left them after a search in PBEsol, and corrected for its size, with the 4f electrons of Ho held in the core, as many as Ho³⁺ has", "program": "VASP 6.6.1, with our DFT code for the band gap and the permittivities, and pydefect 0.10.1 for the correction", "known_error": "This sort of defect wasn't checked systematically, but donors' levels deeper than 0.1 eV were 0.4 eV from measured ones on average, and anion vacancies' 0.2 eV; any level at which the 4f shell of Ho gains or loses an electron is missing, and so is any charge that needs one."}, "notes": ["Charges from +1 to −1 were calculated, in a supercell of 90 atoms whose images lie 10.1 Å apart. There, at one mean-value k-point, away from Γ, VASP relaxed eleven defect structures with PBEsol, and then, with r²SCAN, the best at each charge that the defect held. A relaxation stops, often at its first step in the second functional, once it is predicted to gain under 4 meV more in the first or 8 meV in the second, and that gain is counted. One that runs out of steps may have up to 50 meV left. The size correction (after Kumagai and Oba) uses a static permittivity of 5.6 to 6.0 by axis. Of two sites it is on the one that is lowest at a charge of +1, by 0.20 eV in PBEsol. Its other charges were started only there, and on another site its levels may differ.", "The 4f electrons of Ho are held in the core, so any band edge, level or trapping that they would bring is left out.", "Only the nearest neighbours are listed, so longer bonds may be left out.", "In our tests on seven alkali halides, DD-RSH-CAM's gap was within 0.45 eV of the measured one in five, and 0.8 and 1.3 eV too wide in the two fluorides. So this gap may be too wide, and levels may lie nearer one edge or both than is given.", "The remaining notes are on the crystal's structure and ground state.", "The gap of a halide in r²SCAN is typically 25 to 35% too narrow, by our tests."], "caution": "Some of these results are doubtful; see the notes after them.", "values": {"host_band_gap_eV": 13.6, "stable_charges": [1, 0, -1], "transition_levels": [{"charges": "+1/0", "above_valence_band_eV": 11.39, "below_conduction_band_eV": 2.21}, {"charges": "0/-1", "above_valence_band_eV": 13.22, "below_conduction_band_eV": 0.38}]}, "structure": {"cell": {"a": 5.827, "c": 14.191}, "sites": [["Rb", "2b", 0, 0, 0.25], ["Rb", "4f", "1/3", "2/3", 0.0977], ["Mg", "2a", 0, 0, 0], ["Mg", "4f", "1/3", "2/3", 0.6528], ["F", "6h", 0.5202, 0.0404, 0.25], ["F", "12k", 0.1659, 0.3318, 0.5797]], "relaxed_in": "r²SCAN", "starting_structure": "a calculated one from the Materials Project"}, "ground_state": {"method": "r²SCAN", "program": "our DFT code", "energy_above_hull_meV_per_atom": 0, "magnetic_order": "none"}, "notes_on_the_results": {"notes": ["VASP then ran DD-RSH-CAM on three of the defect's structures and on the perfect cell, with the atoms held. Those are the states that were stable in r²SCAN or might become so, and the hybrid hasn't tested any other charge. The valence-band top is the perfect cell's highest level, moved by r²SCAN's step from its k-point to the true top, and the gap of 13.6 eV is DD-RSH-CAM's by our DFT code. DD-RSH-CAM's share of exact exchange falls from 100% at short range to 48% at long range, which is the inverse of the crystal's electronic permittivity, and is half way between at 0.3 Å.", "As the Fermi level rises through the gap, the defect's charge goes from +1 to 0, then −1. (+1/0) lies 11.39 eV above the valence-band top and 2.21 eV below the conduction-band bottom. (0/−1) lies 13.22 eV above the valence-band top and 0.38 eV below the conduction-band bottom.", "Counting from the valence-band top, the study from r²SCAN's energies, in HSE06's gap of 9.3 eV, has (+1/0) at 8.36 eV. That puts (+1/0) 0.94 eV below HSE06's conduction-band bottom.", "At a charge of +1, it has 6 F at 2.14 Å, where Mg had 6 F at 2.02 Å. At a charge of 0, with one unpaired electron and 74% of the atoms' spin on one Ho, it has 6 F at 2.21 Å, where Mg had 6 F at 2.02 Å. At a charge of −1, it has 6 F at 2.25 Å, where Mg had 6 F at 2.02 Å.", "Another form of this crystal is 4 meV per atom lower, so this one may be unstable to a distortion that this supercell can't hold."]}, "run_times": {"this_property": ["Our DFT code, r²SCAN DFPT permittivity and Born charges with their ground state (30 atoms, 32 k-points, further k-points of its own for the field's response): 23 s on 16 vCPUs (Intel Xeon).", "Our DFT code, RPA@r²SCAN dielectric matrix at one q-point with its ground state (30 atoms, 4 k-points, 1,741 empty bands, 150 eV screening cutoff): 2.5 min on 16 vCPUs (Intel Xeon).", "Our DFT code, DD-RSH-CAM single point (30 atoms, 32 k-points): 2.2 min on 16 vCPUs (Intel Xeon).", "Our DFT code, r²SCAN single point (30 atoms, 32 k-points): 17 s on 4 vCPUs (AMD EPYC).", "Our DFT code, HSE06 single point (30 atoms, 32 k-points): 97 s on 16 vCPUs (AMD EPYC).", "Our DFT code, r²SCAN single point with band energies (30 atoms, 50 k-points, bands at 4 k-points): 20 s on 4 vCPUs (AMD EPYC).", "Our DFT code, r²SCAN DFPT Γ-point phonons, permittivity and Born charges with their ground state (30 atoms, 32 k-points, further k-points of its own for the field's response): 47 s on 16 vCPUs (AMD EPYC).", "pydefect, finite-size charge corrections, 12 runs: 2 to 3 s each on 4 vCPUs, summing to 26 s.", "Its runs, timed or not, include those on the perfect crystal, and the semilocal search for the defect's structures."]}}